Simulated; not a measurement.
{"formula": "LiIO3", "space_group": "Pna2_1", "property": "effective masses", "method": {"name": "r²SCAN without spin–orbit coupling or phonons, as the bare bands' conductivity masses, averaged over each edge's carriers at 300 K", "program": "The DFT code and BoltzTraP2 26.3.1", "known_error": "We have no test on bands as narrow as its holes', whose masses depend strongly on the functional, and whose real carriers often hop as small polarons, while in our tests the electrons' masses of 12 semiconductors were 8% off HSE06's."}, "notes": ["A carrier's mass is the harmonic mean over directions.", "The distance to the next band is the least at one k-point, among the states within 0.1 eV of the edge.", "Spin–orbit coupling on its heavy atoms can change the masses markedly.", "Coordinates of k are in the reciprocal axes of the conventional cell.", "The remaining notes are on the crystal's structure and ground state.", "The gap in r²SCAN is typically 20 to 30% too narrow, by our tests."], "caution": "Some of these results are doubtful; see the notes after them.", "structure": {"cell": {"a": 9.383, "b": 5.813, "c": 5.224}, "sites": [["Li", "4a", 0.0182, 0.0813, 0], ["I", "4a", 0.1808, 0.5727, 0.0411], ["O", "4a", 0.0763, 0.3515, 0.1978], ["O", "4a", 0.1225, 0.8249, 0.2139], ["O", "4a", 0.1522, 0.0274, 0.7043]], "relaxed_in": "r²SCAN", "starting_structure": "a calculated one from the Materials Project"}, "values": {"electron_mass_mₑ": 1.4, "electron_masses_by_direction_mₑ": {"along b": 0.91, "along c": 1.3, "along a": 3.1}, "electron_density_of_states_mass_mₑ": 1.5, "effective_density_of_conduction_states_at_300_K_per_cm3": 4.4e+19, "conduction_bottom_at": "Γ", "distance_to_the_next_conduction_band_eV": 0.08, "hole_mass_mₑ": 4.7, "hole_masses_by_direction_mₑ": {"along a": 3.0, "along c": 4.2, "along b": 14}, "hole_density_of_states_mass_mₑ": 8.2, "effective_density_of_valence_states_at_300_K_per_cm3": 5.9e+20, "valence_top_at": "near k = (0.28, 0, 0)", "distance_to_the_next_valence_band_eV": 0.0}, "ground_state": {"method": "r²SCAN", "program": "dft", "energy_above_hull_meV_per_atom": 0, "magnetic_order": "none"}, "notes_on_the_results": {"notes": ["HSE06 puts the valence top near k = (0, 0.33, 0), so the holes' masses may differ from these."]}, "run_times": {"this_property": ["r²SCAN single point with band energies, 6 runs (20 atoms, 36 k-points): from 11 s (bands at 42 k-points) to 36 s (bands at 240 k-points) on 16 vCPUs (AMD EPYC), summing to 2.6 min.", "r²SCAN single point with band energies (20 atoms, 36 k-points, bands at 1 k-point): 11 s on 4 vCPUs (AMD EPYC).", "BoltzTraP2, band interpolation and Boltzmann transport (20 atoms, 9 bands, 558 irreducible k-points): 14 s on 4 vCPUs (AMD EPYC).", "Together these used 44 vCPU-minutes."]}}